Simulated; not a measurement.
{"formula": "K2CrOF5", "space_group": "Cmcm", "property": "orbital make-up of the electronic states", "method": {"name": "r²SCAN+U (U = 1 eV on Cr), with Löwdin's projections of the states", "program": "our DFT code", "known_error": "In our tests on eleven compounds of Cr to Ni, VASP's U, which acts on other orbitals than our DFT code's, gave the d states 1 to 9 points more of the valence edge, in one made the lowest empty state another band's, and moved the d states' centre up by up to 0.4 eV and the anion's p down by up to 0.6 in the five where those were compared, while another choice of orbitals often changes a share by 10 to 60% of itself."}, "notes": ["Our DFT code projects the states on free atoms' orbitals, made orthogonal by Löwdin's method, and our own script averages over energy, so counts and shares are approximate.", "A shell's centre is the mean energy of the middle 80% of its filled states, over all its element's atoms, and its marks are the means around their 10% and 90% points. Its count includes its share of the bonds, so a formally empty shell has one too.", "What a shell has below the lowest energy that is counted, as in the 2s bands of N, O and F, is left out, so its count can be short.", "Energies are from the valence-band top, and states are counted down to −12 eV, or −17 for K 3p. A shell may have gaps between its marks, so its centre is a mean and needn't be a level. Weight in a distant band can pull a mark far out, and the centre too.", "The U lowers the filled states of the shell that it acts on and raises the empty ones, so these figures depend on its size.", "The shares of the highest filled and the lowest empty state are means over any states that are degenerate with them. Those within 0.3 eV can differ, since a flatter band nearby can outweigh that state.", "The rest of the states lies in shells that aren't named, such as most elements' outer s, or in no orbital, as between the atoms. Most metals' empty p shells aren't projected on, so their neighbours' counts and shares take in part of that weight.", "The remaining notes are on the crystal's structure and ground state.", "In our tests on five chlorides and bromides, the gap in r²SCAN with a U was up to 1.5 eV too narrow. We have tested no fluoride, whose gap may be several eV too narrow.", "r²SCAN+U can choose the wrong magnetic order, or give one to a crystal that really has none."], "caution": "The crystal's structure or ground state is in some doubt; see the notes after the results.", "structure": {"cell": {"a": 8.482, "b": 7.763, "c": 8.202}, "sites": [["K", "8e", 0.217, 0, 0], ["Cr", "4c", 0, 0.2928, 0.25], ["O", "4c", 0, 0.4945, 0.25], ["F", "4c", 0, 0.0427, 0.25], ["F", "8f", 0, 0.2665, 0.0269], ["F", "8g", 0.2161, 0.265, 0.25]], "relaxed_in": "r²SCAN+U (U = 1 eV on Cr)", "starting_structure": "a calculated one from the Materials Project"}, "values": {"filled_shells": {"K 3p": {"electrons_per_atom": 6.0, "centre_eV": -10.41, "lower_mark_eV": -10.5, "upper_mark_eV": -10.3}, "Cr 3d": {"electrons_per_atom": 3.7, "centre_eV": -3.73, "lower_mark_eV": -4.5, "upper_mark_eV": -0.2}, "O 2p": {"electrons_per_atom": 4.4, "centre_eV": -2.85, "lower_mark_eV": -4.3, "upper_mark_eV": -1.3}, "F 2p": {"electrons_per_atom": 5.6, "centre_eV": -2.44, "lower_mark_eV": -4.2, "upper_mark_eV": -1.1}}, "shares_within_0.3_eV_of_the_valence_band_top_percent": {"Cr 3d": 55, "F 2p": 40, "the rest": 5}, "shares_within_0.3_eV_of_the_conduction_band_bottom_percent": {"Cr 3d": 52, "O 2p": 34, "F 2p": 9, "the rest": 5}, "shares_of_the_highest_filled_state_percent": {"Cr 3d": 55, "F 2p": 41, "the rest": 4}, "shares_of_the_lowest_empty_state_percent": {"Cr 3d": 51, "O 2p": 35, "F 2p": 8, "the rest": 6}}, "ground_state": {"method": "r²SCAN+U", "program": "our DFT code", "energy_above_hull_meV_per_atom": 52, "magnetic_order": "antiferromagnetic", "kind_of_order_is_decided_in_this_method": false}, "notes_on_the_results": {"notes": ["The highest energy at which K 3p holds most of the states is −10.29 eV, and the next band begins 5.45 eV above that.", "The remaining notes are on the crystal's structure and ground state.", "The crystal's relaxation began in space group C2/c with 18 atoms in the primitive cell, and ended within 0.03 Å of the higher symmetry of space group Cmcm.", "The magnetic order is undecided, since the lowest states are too close to rank with confidence.", "The gap depends on the order: in r²SCAN+U and on the same k-points, another state, with a net moment of 1.0 μB per formula unit, has a gap that is 0.18 eV narrower.", "The electrons with a U may settle in several states, and this is the lowest that a search found in this cell."]}, "run_times": {"this_property": ["Our DFT code, r²SCAN+U single point with density of states (18 atoms, 75 k-points, 700-point k-mesh for the density of states, spin-polarised): 79 s on 16 vCPUs (AMD EPYC)."]}}